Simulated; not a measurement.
{"formula": "Sc3SnS6", "space_group": "R-3", "property": "spin–orbit splittings at the band edges", "method": {"name": "r²SCAN with spin–orbit coupling", "program": "dft", "known_error": "In our tests on 11 semiconductors with no atom heavier than tellurium, r²SCAN's split-off energies were typically 5% under the measured ones (in Carrier and Wei, arXiv:cond-mat/0403409), while its gaps are usually too narrow, and its spin splittings have had only one test against measurement (Sakano et al., arXiv:1205.3005)."}, "notes": ["The bands, and so the gap, were made self-consistent with spin–orbit coupling, with no atom moved.", "The crystal has an inversion, which with time reversal keeps every level twofold, so no band's spins are split."], "caution": "The crystal's structure or ground state is in some doubt; see the notes after the results.", "structure": {"cell": {"a": 10.89, "c": 13.072}, "sites": [["Sc", "18f", 0.0519, 0.269, 0.2084], ["Sn", "3a", 0, 0, 0], ["Sn", "3b", 0, 0, 0.5], ["S", "18f", 0.0163, 0.2283, 0.3982], ["S", "18f", 0.0321, 0.1905, 0.8737]], "relaxed_in": "r²SCAN", "starting_structure": "a calculated one from the Alexandria database"}, "values": {"r²SCAN_gap_without_the_coupling_eV": 0.4, "r²SCAN_gap_with_the_coupling_eV": 0.4, "valence_top_at": "Γ", "conduction_bottom_at": "Γ", "valence_spin_splitting_meV": 0, "valence_spin_splitting_coefficient_α_eV_Å": 0, "conduction_spin_splitting_meV": 0, "conduction_spin_splitting_coefficient_α_eV_Å": 0}, "ground_state": {"method": "r²SCAN", "program": "dft", "energy_above_hull_meV_per_atom": 108, "magnetic_order": "none"}, "notes_on_the_results": {"notes": ["Without the coupling, neither edge is a threefold level that lies clear of the other bands, so no split-off energy is given.", "The remaining notes are on the crystal's structure and ground state.", "In r²SCAN, a gap as narrow as this crystal's is often half the real one, or less."]}, "run_times": {"this_property": ["r²SCAN+SOC single point with band energies (20 atoms, 32 k-points, with a search for the band edges over many further k-points): 13 s on 16 vCPUs (AMD EPYC)."]}}